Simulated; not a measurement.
{"formula": "HgIn4As4Se", "space_group": "R3m", "property": "point defect", "of": {"defect": "C on As's site", "site": ["As", "3a", 0, 0, 0.2471]}, "method": {"name": "HSE06 supercell at one k-point, with the atoms held where r²SCAN+rVV10 left them after a search in PBEsol, and corrected for its size", "program": "VASP 6.6.1, with our DFT code for the band gap and the permittivities, and pydefect 0.10.1 for the correction", "known_error": "Only two deep acceptors' levels were checked, which were 0.06 and 0.13 eV deeper than measured; those tests had no host whose gap r²SCAN closes."}, "notes": ["A shallow level's depth isn't the hybrid's own, since the model takes its mass and permittivity from the study in r²SCAN."], "caution": "Some of these results are doubtful; see the notes after them.", "structure": {"cell": {"a": 4.304, "c": 52.931}, "sites": [["Hg", "3a", 0, 0, 0], ["In", "3a", 0, 0, 0.1972], ["In", "3a", 0, 0, 0.3978], ["In", "3a", 0, 0, 0.5965], ["In", "3a", 0, 0, 0.7975], ["As", "3a", 0, 0, 0.0483], ["As", "3a", 0, 0, 0.2471], ["As", "3a", 0, 0, 0.4477], ["As", "3a", 0, 0, 0.8474], ["Se", "3a", 0, 0, 0.6458]], "relaxed_in": "r²SCAN+rVV10", "starting_structure": "a calculated one, made by putting other elements into a structure from the Materials Project or the Crystallography Open Database and relaxing it with the learned potential PET-OMat"}, "values": {"host_band_gap_eV": 0.3, "stable_charges": [0, -1], "transition_levels": [{"charges": "0/-1", "above_valence_band_eV": 0.03, "below_conduction_band_eV": 0.27, "kind": "shallow acceptor"}]}, "ground_state": {"method": "r²SCAN+rVV10", "program": "our DFT code", "energy_above_hull_meV_per_atom": 10, "magnetic_order": "none"}, "notes_on_the_results": {"notes": ["Charges from +1 to −1 were calculated, in a supercell of 70 atoms whose images lie 11.4 Å apart. There, at one mean-value k-point, away from Γ, VASP relaxed twelve defect structures with PBEsol, and then, with r²SCAN+rVV10, the best at each charge that the defect held. A relaxation stops, often at its first step in the second functional, once it is predicted to gain under 4 meV more in the first or 8 meV in the second, and that gain is counted. One that runs out of steps may have up to 50 meV left. The size correction (after Kumagai and Oba) uses a static permittivity of 14.5 to 15.3 by axis, from our DFT code's perturbation theory with r²SCAN. That functional gives this crystal next to no gap, so the permittivity is a rough one, from a coarse k-mesh that avoids the points of high symmetry. Of three sites it is on the one that is lowest at a charge of −1, by 0.21 and 0.33 eV in PBEsol. Its other charges were started only there, and on another site its levels may differ. Of the four sites that As has, only three were calculated.", "VASP then ran HSE06 on two of the defect's structures and on the perfect cell, with the atoms held. Those are the states that were stable in r²SCAN or might become so, and the hybrid hasn't tested any other charge. The valence-band top is the perfect cell's highest level, moved by r²SCAN's step from its k-point to the true top, and the gap of 0.3 eV is HSE06's by our DFT code. Spin–orbit coupling is left out, and may narrow that gap by up to a few tenths of an eV.", "As the Fermi level rises through the gap, the defect's charge goes from 0 to −1. (0/−1) is shallow: no deeper state of its hole was found, and a hydrogen-like model with a calculated band mass of 0.51 free-electron masses binds it by roughly 0.031 eV. No positive state was found to be stable in the gap.", "Counting from the valence-band top, the study from r²SCAN+rVV10's energies, in the same gap, has (0/−1) shallow, about 0.031 eV from the valence-band top by a hydrogen-like model.", "At a charge of −1, it has 4 In at 2.23 Å, where As had 4 In at 2.63 Å.", "In HSE06 some of the charge is in a band at a charge of 0, so that state is left out.", "These further numbers aren't settled. A state at a charge of 0 isn't counted, since some of the charge is in a band. If it is counted, then by HSE06's own states, at 0 and −1, (0/−1) lies 0.02 eV inside the valence band. The energy of so spread a hole depends on the cell. At its one k-point, the perfect crystal's highest filled level lies 0.18 eV below the valence-band top, and the hole gains up to 0.07 eV by exchange with itself.", "With so narrow a gap in r²SCAN the bands are far from parabolic, so the band mass is rough, and so is a shallow level's depth. Only the nearest neighbours are listed, so longer bonds may be left out.", "In r²SCAN+rVV10 the crystal's bands meet or nearly do, so its step to the valence-band top is rough.", "The remaining notes are on the crystal's structure and ground state.", "The ground state's bands, in r²SCAN+rVV10, touch or overlap only slightly, and that functional can close a real gap."]}, "run_times": {"this_property": ["Our DFT code, r²SCAN single point, 2 runs (10 atoms): 14 s (49 k-points) and 35 s (361 k-points) on 4 vCPUs (AMD EPYC).", "Our DFT code, r²SCAN single point with band energies, 2 runs (10 atoms, 196 k-points): 16 s (bands at 88 k-points) and 42 s (bands at 280 k-points) on 16 vCPUs (AMD EPYC).", "Our DFT code, r²SCAN single point with band energies (10 atoms, 196 k-points, bands at 3 k-points): 23 s on 4 vCPUs (AMD EPYC).", "Our DFT code, HSE06 single point (10 atoms, 64 k-points): 71 s on 16 vCPUs (AMD EPYC).", "Our DFT code, HSE06 single point with band energies, 2 runs (10 atoms, 64 k-points, bands at 3 k-points): 86 s to 1.9 min each on 16 vCPUs (AMD EPYC).", "Our DFT code, r²SCAN single point with band energies (10 atoms, 100 k-points, bands at 4 k-points): 10 s on 4 vCPUs (AMD EPYC).", "Our DFT code, r²SCAN DFPT permittivity and Born charges with their ground state (10 atoms, 25 k-points): 10 min on 4 vCPUs (Intel Xeon Platinum 8488C).", "Our DFT code, r²SCAN DFPT Γ-point phonons with their ground state (10 atoms, 25 k-points): 34 min on 4 vCPUs (AMD EPYC).", "pydefect, finite-size charge corrections, 12 runs: 2 to 3 s each on 4 vCPUs, summing to 32 s.", "Its runs, timed or not, include those on the perfect crystal, and the semilocal search for the defect's structures."]}}